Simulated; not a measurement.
{"formula": "Ba4NpZr3O12", "space_group": "Im-3m", "property": "effective masses", "method": {"name": "r²SCAN without spin–orbit coupling or phonons, as the bare bands' conductivity masses, averaged over each edge's carriers at 300 K", "program": "The DFT code and BoltzTraP2 26.3.1"}, "notes": ["The distance to the next band is the least at one k-point, among the states within 0.1 eV of the edge.", "The masses are averaged over magnetic domains.", "The moments are held in their order, which a real crystal may have lost at 300 K. Another order, even of nearly the same energy, can halve or double a heavy mass.", "The calculated cell is nearly 8 copies of a smaller one. That folds the bands, so the next band can be the same one, brought from another wavevector.", "In reality an actinide's 5f bands are much changed by spin–orbit coupling and by correlation, which are left out, so the figures for any edge that is made of them are only a rough guide.", "The remaining notes are on the crystal's structure and ground state.", "A partly filled 5f shell has several states in r²SCAN, and a calculation can end in one that is up to 0.1 eV per atom above the lowest, with another gap and another ranking of the magnetic orders.", "The ground state's moments on neptunium are the spins alone, without the orbital moments that spin–orbit coupling brings. The real moments on neptunium, and their order, may be quite different, or they may vanish.", "r²SCAN puts the filled 5f levels of neptunium too high and the empty ones too low, so the real gap may be much wider than r²SCAN's, as it was by 1.5 to 2 eV in our tests of three dioxides.", "With spin–orbit coupling a gap in r²SCAN is usually too narrow, so it needn't be nearer the real one than the gap without.", "r²SCAN can choose the wrong magnetic order, or give one to a crystal that really has none."], "caution": "Some of these results are doubtful; see the notes after them.", "values": {"electron_mass_mₑ": 16, "electron_density_of_states_mass_mₑ": 8.7, "effective_density_of_conduction_states_at_300_K_per_cm3": 6.4e+20, "distance_to_the_next_conduction_band_of_its_spin_eV": 0.0, "hole_mass_mₑ": 35, "hole_density_of_states_mass_mₑ": 15, "effective_density_of_valence_states_at_300_K_per_cm3": 1.5e+21, "distance_to_the_next_valence_band_of_its_spin_eV": 0.0}, "structure": {"cell": {"a": 8.525}, "sites": [["Ba", "8c", 0.25, 0.25, 0.25], ["Np", "2a", 0, 0, 0], ["Zr", "6b", 0, 0.5, 0.5], ["O", "12d", 0.25, 0, 0.5], ["O", "12e", 0.2577, 0, 0]], "relaxed_in": "r²SCAN", "starting_structure": "a calculated one from the Alexandria database"}, "ground_state": {"method": "r²SCAN", "program": "dft", "energy_above_hull_meV_per_atom": 21, "magnetic_order": "antiferromagnetic", "kind_of_order_is_decided_in_this_method": false}, "notes_on_the_results": {"notes": ["The gap of these bands, 1.68 eV, is well under HSE06's, 3.23, so their edges may be other states than the real ones, or have other shapes.", "The remaining notes are on the crystal's structure and ground state.", "The magnetic order is undecided, since the states that were compared may fill their orbitals differently.", "Against the structure on which the magnetic orders were first compared, the lowest one's relaxation strains the crystal by up to 1.5%.", "The ground state's band edges weren't searched for again with spin–orbit coupling, so its gap with that may be too wide."], "on_the_method": {"known_error": "We have no test on magnets or on bands as narrow as its electrons' and holes', whose masses depend strongly on the functional, and whose real carriers often hop as small polarons."}}, "run_times": {"this_property": ["r²SCAN single point with band energies, 6 runs (40 atoms, 60 k-points, spin-polarised): from 2.0 min (bands at 36 k-points) to 16 min (bands at 320 k-points) on 16 vCPUs, summing to 48 min.", "BoltzTraP2, band interpolation and Boltzmann transport (40 atoms, 20 bands, 309 irreducible k-points): 15 s on 4 vCPUs (Intel Xeon).", "Together these used 13 vCPU-hours."]}}